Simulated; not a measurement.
{"formula": "Cu2TeS3", "space_group": "Cc", "property": "surface energy and band edges", "of": {"face": "(1 1 0)", "terminations": ["S, with Cu at 0.33 Å and S at 1.09 Å beneath it as cut", "Cu, with S at 0.37 Å and CuS at 1.31 Å beneath it as cut"]}, "method": {"name": "r²SCAN on a slab", "program": "dft"}, "notes": ["The cut breaks 11.0 Cu–S (2.27 to 2.40 Å) bonds per nm², for the two new faces together.", "The slab's two sides differ, so its energy and stress are their means, and any pair of numbers is in the order of the terminations.", "The slab is bare and stoichiometric. A learned potential (PET-OMat) chose its cut.", "The values leave out spin–orbit coupling.", "The remaining notes are on the crystal's structure and ground state.", "r²SCAN puts Cu's and Ag's filled d levels too high, so such a compound's gap is typically 0.6 to 1.1 eV too narrow, and can close."], "caution": "Some of these results are doubtful; see the notes after them.", "values": {"mean_surface_energy_J_per_m2": null, "ionisation_energy_eV": null, "electron_affinity_eV": null}, "structure": {"cell": {"a": 6.412, "b": 10.98, "c": 7.232, "beta": 108.11}, "sites": [["Cu", "4a", 0, 0.0588, 0], ["Cu", "4a", 0.0409, 0.2603, 0.5118], ["Te", "4a", 0.0145, 0.3691, 0.975], ["S", "4a", 0.3651, 0.058, 0.04], ["S", "4a", 0.4012, 0.3977, 0.1589], ["S", "4a", 0.4087, 0.281, 0.6783]], "relaxed_in": "r²SCAN", "starting_structure": "a calculated one from the Alexandria database", "slab": {"atoms": 36, "thickness_A": 16.0, "surface_cell": {"a": 6.36, "b": 7.23, "gamma": 99.0}}}, "ground_state": {"method": "r²SCAN", "program": "dft", "energy_above_hull_meV_per_atom": 57, "magnetic_order": "none"}, "notes_on_the_results": {"notes": ["As cut, the slab has an electric field inside, from a polar cut or from charge that passes between its sides, and it wasn't relaxed. Another termination of this face needn't have one. Such a field tilts a slab's levels, and makes its energy depend on its thickness. So its figures are unreliable, and none is given as a value."], "on_the_method": {"known_error": "None applies, since it gives no value."}}, "run_times": {"this_property": ["The learned potential PET-OMat, first guess at the structure, which DFT may not use (12 atoms): 9 s on 4 vCPUs (AMD EPYC).", "The learned potential PET-OMat, screening and relaxations of candidate slabs, 4 runs (at most 128 atoms): from 57 s (1 face) to 5.8 min (14 faces) on 16 vCPUs, summing to 9.6 min.", "r²SCAN single point, 29 runs: from 11 s (36 atoms, 6 k-points, cell with vacuum) to 8.5 min (120 atoms, 36 k-points, cell with vacuum) on 16 vCPUs (AMD EPYC), summing to 53 min.", "r²SCAN single point, 5 runs: from 22 s (12 atoms, 5×5×5 k-mesh) to 48 s (12 atoms, 160 k-points) on 4 vCPUs (AMD EPYC), summing to 2.7 min.", "r²SCAN relaxation in a fixed cell, 10 runs (cell with vacuum): from 28 s (24 atoms, 16 k-points, 7 steps) to 11 min (120 atoms, 18 k-points, 7 steps) on 16 vCPUs, summing to 29 min.", "r²SCAN single point with band energies, 3 runs (cell with vacuum): from 44 s (36 atoms, 20 k-points, bands at 20 k-points) to 12 min (120 atoms, 36 k-points, bands at 17 k-points) on 16 vCPUs (AMD EPYC), summing to 15 min.", "r²SCAN single point with band energies, 2 runs (12 atoms, bands at 1 k-point): 15 s (63 k-points) and 20 s (100 k-points) on 4 vCPUs (AMD EPYC).", "HSE06 single point with band energies (12 atoms, 63 k-points, bands at 5 k-points): 31 s on 16 vCPUs (AMD EPYC).", "HSE06 single point, 4 runs (cell with vacuum): from 57 s (24 atoms, 9 k-points) to 19 min (72 atoms, 8 k-points) on 16 vCPUs (AMD EPYC), summing to 23 min.", "Together these used 35 vCPU-hours.", "These runs were for 7 cuts of its faces together."]}}